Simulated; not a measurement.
{"formula": "Zn2Si2SbAs3", "space_group": "C2", "property": "phonon spectrum", "method": {"name": "harmonic phonons by finite displacements in r²SCAN", "program": "The DFT code for the forces and phonopy 4.13 for the dynamical matrices, with our own scripts for the force constants, their interpolation and the sums", "known_error": "In our tests of r²SCAN on insulators without moments, the highest optical frequency at Γ, without any longitudinal shift, was typically 1.3% from the measured one (91 crystals) and the entropy at 298 K 1.2% (62), with nine in ten within about 6 and 4%, but one soft polar mode was 30% too low. Those tests had phonopy's usual interpolation, and not this one, which hasn't been tested against measurement. It's least sure for the softest sound waves, which it can make too stiff or too soft, and so for the displacements, above all in layers, chains or molecules."}, "notes": ["The force constants are from frozen waves at 6 distinct wavevectors, on a superlattice that is at least 11 Å across.", "The LO–TO splitting is from Born charges and ε∞ found by perturbation theory with r²SCAN.", "The optical frequencies at Γ are without the shift of the longitudinal modes.", "The sums over the modes are given whether or not the crystal survives to each temperature, and leave out anharmonicity and thermal expansion.", "An instability between the calculated wavevectors could be missed, as could a weak one to a uniform strain.", "The Debye temperature is that of a Debye spectrum with the same mean frequency, and can lie far from the usual one, which rests on the sound waves.", "Wavevectors q are in the reciprocal axes of the conventional cell.", "The values leave out spin–orbit coupling."], "caution": "The crystal's structure or ground state is in some doubt; see the notes after the results.", "values": {"has_imaginary_modes": false, "highest_frequency_cm-1": 407, "optical_frequencies_at_gamma_cm-1": [74, 75, 104, 106, 118, 127, 183, 184, 191, 199, 207, 218, 219, 228, 237, 358, 359, 363, 377, 383, 383], "highest_longitudinal_frequency_at_gamma_cm-1": 392, "frequencies_at_zone_boundary_cm-1": {"q = (1/2, 1/2, 1/2)": [58, 61, 64, 66, 72, 80, 107, 115, 159, 166, 190, 195, 207, 211, 214, 216, 227, 237, 365, 369, 371, 380, 382, 392], "q = (1, 0, 0)": [61, 66, 68, 76, 82, 84, 87, 100, 139, 144, 198, 201, 202, 214, 214, 217, 227, 234, 354, 361, 377, 380, 397, 407], "q = (1, 0, 1/2)": [66, 69, 79, 86, 89, 109, 109, 122, 140, 147, 164, 183, 195, 204, 221, 225, 232, 235, 352, 357, 365, 380, 380, 394], "q = (0, 0, 1/2)": [67, 73, 79, 85, 88, 102, 115, 124, 131, 143, 166, 186, 200, 207, 221, 225, 231, 234, 357, 358, 360, 376, 378, 394], "q = (1/2, 1/2, 0)": [67, 70, 79, 87, 91, 102, 114, 121, 138, 143, 168, 183, 199, 205, 220, 228, 228, 235, 354, 358, 368, 376, 378, 394]}, "dispersion_cm-1": {"(ζ, 0, 0)": {"ζ = 0": [0, 0, 0, 74, 75, 105, 106, 118, 127, 183, 184, 191, 199, 207, 219, 219, 228, 241, 359, 359, 370, 377, 383, 384], "ζ = 1/4*": [23, 23, 36, 74, 74, 102, 102, 115, 123, 185, 186, 193, 200, 203, 217, 219, 229, 240, 357, 360, 372, 378, 383, 388], "ζ = 1/2*": [43, 43, 66, 73, 75, 95, 96, 109, 114, 184, 192, 195, 198, 205, 216, 218, 230, 238, 355, 360, 375, 379, 388, 396], "ζ = 3/4*": [57, 59, 70, 72, 82, 87, 92, 104, 117, 165, 196, 199, 201, 210, 216, 217, 229, 235, 354, 361, 377, 379, 394, 404], "ζ = 1": [61, 66, 68, 76, 82, 84, 87, 100, 139, 144, 198, 201, 202, 214, 214, 217, 227, 234, 354, 361, 377, 380, 397, 407]}, "(0, ζ, 0)": {"ζ = 0": [0, 0, 0, 74, 75, 104, 106, 118, 128, 183, 184, 191, 201, 207, 218, 223, 228, 237, 358, 360, 363, 379, 383, 390], "ζ = 1/4*": [42, 45, 66, 77, 80, 101, 104, 119, 128, 167, 178, 195, 201, 206, 221, 222, 227, 236, 356, 363, 363, 372, 382, 391], "ζ = 1/2*": [65, 71, 73, 82, 103, 103, 112, 114, 134, 153, 167, 184, 194, 207, 221, 227, 229, 235, 354, 362, 364, 377, 377, 394], "ζ = 3/4*": [66, 72, 72, 82, 87, 95, 95, 105, 144, 151, 177, 190, 198, 210, 220, 226, 227, 234, 358, 361, 370, 374, 391, 401], "ζ = 1": [61, 66, 68, 76, 82, 84, 87, 100, 139, 144, 198, 201, 202, 214, 214, 217, 227, 234, 354, 361, 377, 380, 397, 407]}, "(0, 0, ζ)": {"ζ = 0": [0, 0, 0, 74, 75, 105, 106, 118, 127, 183, 184, 195, 199, 207, 218, 219, 228, 241, 358, 359, 366, 377, 383, 388], "ζ = 1/8*": [22, 27, 39, 75, 77, 99, 106, 117, 128, 178, 182, 194, 204, 206, 215, 223, 227, 240, 359, 359, 366, 376, 382, 390], "ζ = 1/4*": [43, 50, 74, 78, 79, 95, 103, 116, 129, 170, 175, 193, 202, 209, 217, 224, 228, 236, 359, 359, 367, 370, 382, 392], "ζ = 3/8*": [58, 69, 76, 82, 93, 101, 106, 118, 127, 157, 169, 188, 200, 208, 222, 223, 230, 234, 357, 358, 363, 372, 381, 394], "ζ = 1/2": [67, 73, 79, 85, 88, 102, 115, 124, 131, 143, 166, 186, 200, 207, 221, 225, 231, 234, 357, 358, 360, 376, 378, 394]}}, "density_of_states": {"bin_width_cm-1": 25, "percent_of_modes": [0, 1, 12, 12, 9, 3, 6, 9, 14, 9, 0, 0, 0, 0, 14, 10, 0]}, "mean_frequency_cm-1": 204, "mean_frequency_by_element_cm-1": {"Zn": 149, "Si": 330, "Sb": 135, "As": 178}, "debye_temperature_of_the_mean_frequency_K": 391, "widest_gap_cm-1": 110, "branch_groups": [{"branches": 18, "range_cm-1": [0, 242], "kinetic_energy_percent": {"As": 45, "Zn": 33, "Sb": 16}}, {"branches": 6, "range_cm-1": [352, 407], "kinetic_energy_percent": {"Si": 83, "As": 14}}], "zero_point_energy_meV_per_atom": 37.9, "vibrational_free_energy_meV_per_atom": {"50 K": 37, "100 K": 34, "200 K": 16, "298 K": -11, "600 K": -136, "1000 K": -361}, "vibrational_entropy_J_per_K_mol_atoms": {"50 K": 3.4, "100 K": 10.4, "200 K": 22.4, "298 K": 31.0, "600 K": 47.5, "1000 K": 60.0}, "isochoric_heat_capacity_J_per_K_mol_atoms": {"50 K": 6.6, "100 K": 13.7, "200 K": 20.4, "298 K": 22.6, "600 K": 24.3, "1000 K": 24.7}, "isochoric_specific_heat_at_298_K_J_per_g_K": 0.339, "mean_on_site_force_constant_N_per_m": {"Zn": 103, "Si": 197, "Sb": 174, "As": 173}, "rms_displacement_along_one_axis_at_298_K_Å": {"Zn": 0.105, "Si": 0.085, "Sb": 0.087, "As": 0.086}, "rms_displacement_along_one_axis_at_0_K_Å": {"Zn": 0.047, "Si": 0.049, "Sb": 0.037, "As": 0.041}, "rms_displacement_by_axis_at_298_K_Å": {"Zn": {"a": 0.105, "b": 0.104, "c": 0.104}, "Si": {"a": 0.084, "b": 0.086, "c": 0.086}, "Sb": {"a": 0.09, "b": 0.086, "c": 0.086}, "As": {"a": 0.085, "b": 0.085, "c": 0.085}}}, "structure": {"cell": {"a": 12.498, "b": 5.71, "c": 5.738, "beta": 116.67}, "sites": [["Zn", "4c", 0.1306, 0, 0.8673], ["Si", "4c", 0.1291, 0.5255, 0.3906], ["Sb", "2a", 0, 0.2702, 0], ["As", "2b", 0, 0.755, 0.5], ["As", "4c", 0.2499, 0.2658, 0.7359]], "relaxed_in": "r²SCAN", "starting_structure": "a calculated one, made by putting other elements into a structure from the Materials Project or the Crystallography Open Database and relaxing it with the learned potential PET-OMat"}, "ground_state": {"method": "r²SCAN", "program": "dft", "energy_above_hull_meV_per_atom": 32, "magnetic_order": "none"}, "notes_on_the_results": {"notes": ["For the interpolation, each force constant, apart from the dipoles' part, which is summed by Ewald's method, is shared among its pair's periodic images, with weights that fall as the seventh power of their distance, and the shares are then adjusted to meet Born and Huang's conditions of rotational invariance and zero stress. That leaves the modes at the superlattice's own wavevectors as they were calculated.", "The zone's boundary is listed only where a wave doubles the cell. The softest mode there has 41% of its kinetic energy on Sb, 37% on Zn and 19% on As.", "The dispersion's lines are in the reciprocal axes of the conventional cell, and run from Γ up to the wave that doubles the primitive cell. A point with * is interpolated, which is least sure for the lowest branches, and can make a real mode imaginary, or an imaginary one real. At ζ = 0 the longitudinal modes have their shift for that direction.", "The remaining notes are on the crystal's structure and ground state.", "Without spin–orbit coupling, a narrow gap in r²SCAN of a compound of Sb, Te, Hg or Tl can be too wide as well as too narrow."]}, "run_times": {"this_property": ["r²SCAN single point, 27 runs (8 atoms, 128 k-points): 19 to 26 s each on 4 vCPUs (AMD EPYC), summing to 10 min.", "r²SCAN single point, 87 runs (16 atoms, 64 k-points): 12 to 22 s each on 16 vCPUs (AMD EPYC), summing to 24 min.", "r²SCAN DFPT permittivity and Born charges with their ground state (8 atoms, 128 k-points, 432-point k-mesh for the density and further k-points of its own for the field's response): 20 min on 4 vCPUs (Intel Xeon Platinum 8488C).", "phonopy, phonon spectrum and thermal properties from given force constants (8 atoms): 4 s on 4 vCPUs (AMD EPYC).", "phonopy, phonon spectrum and thermal properties from given force constants (8 atoms): 11 s on 1 vCPU (Intel Xeon).", "phonopy, phonon density of states from given force constants (8 atoms): 4 s on 1 vCPU (Intel Xeon).", "phonopy, phonon dispersion from given force constants (8 atoms): 1 s on 1 vCPU (Intel Xeon).", "Together these used 8.5 vCPU-hours."]}}